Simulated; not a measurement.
{"formula": "SrZrSe3", "space_group": "Pnma", "property": "lattice thermal conductivity", "of": {"temperature_K": 600}, "method": {"name": "the phonons' Boltzmann equation with three-phonon, four-phonon and isotope scattering, and wave-like tunnelling between branches, on forces from r²SCAN+rVV10", "program": "The DFT code, phono3py 4.13 and FourPhonon 1.3, with our own scripts for the force constants", "known_error": "In our test of r²SCAN near 300 K on 7 crystals with such strongly damped phonons, it was typically a factor of 1.4 from the measured value, and mostly too low."}, "notes": ["The crystal is taken as perfectly ordered, and any mixing of its elements on one kind of site, as in a solid solution, would usually lower the conductivity, and greatly if their masses differ widely.", "The conductivity is a mean over directions, for the perfect lattice as it is at 0 K, whether or not that survives to this temperature.", "The force constants were fitted to the forces in 70 randomly displaced supercells, with Born charges found by perturbation theory with r²SCAN.", "The strongest bonds set the cubic forces' share, which says little of a loosely held atom.", "The carriers' medians are weighted by the heat that each mode carries, and that of the free path needn't be the product of the other two. These medians follow whichever modes still carry the heat, so more scattering can raise them.", "The carriers' speed along a direction is only its part that way, and the figures that name no direction are of the mean.", "Branches are counted from the lowest at each wavevector.", "The phonons' mesh has 315 wavevectors, and a listed mode's share of the heat is that of all its equivalent wavevectors together. The modes nearest Γ also stand for the longer waves that the mesh misses, so their shares, and those of the lowest frequencies, depend on the mesh. The four-phonon rates are sampled at random, so the lifetime and share of a mode that is scattered mostly that way can be far off.", "Tunnelling between branches is in the conductivity, and is left out of the shares of the heat and of the medians.", "An element's sites are numbered in the order in which the structure lists them.", "Wavevectors q are in the reciprocal axes of the conventional cell."], "caution": "Some of these results are doubtful; see the notes after them.", "structure": {"cell": {"a": 8.955, "b": 3.968, "c": 14.495}, "sites": [["Sr", "4c", 0.0619, 0.25, 0.1782], ["Zr", "4c", 0.3293, 0.25, 0.9429], ["Se", "4c", 0.2082, 0.25, 0.7813], ["Se", "4c", 0.3398, 0.25, 0.5139], ["Se", "4c", 0.4815, 0.25, 0.108]], "relaxed_in": "r²SCAN+rVV10", "starting_structure": "a calculated one from the Materials Project"}, "values": {"conductivity_W_per_m_K": 0.96, "conductivity_by_axis_W_per_m_K": {"a": 0.7, "b": 1.6, "c": 0.61}, "isotopically_pure_conductivity_W_per_m_K": 0.96, "conductivity_in_100_nm_grains_W_per_m_K": 0.86, "conductivity_by_axis_within_one_100_nm_grain_W_per_m_K": {"a": 0.62, "b": 1.4, "c": 0.57}, "frequency_below_which_heat_is_carried_in_100_nm_grains_cm-1": {"50%": 55, "90%": 160}, "percent_of_heat_by_the_lowest_three_branches_in_100_nm_grains": 39, "lattice_thermal_diffusivity_mm2_per_s": 0.6, "isochoric_heat_capacity_MJ_per_m3_K": 1.59, "heat_carriers": {"median_free_path_nm": 4.5, "median_speed_km_per_s": 2.0, "median_lifetime_ps": 2.4, "percent_of_heat_capacity_that_carries_half_the_heat": 1.7}, "heat_carriers_along_the_best_direction": {"median_speed_km_per_s": 1.6, "median_lifetime_ps": 2.0, "percent_of_heat_capacity_that_carries_half_the_heat": 1.9}, "heat_carriers_along_the_worst_direction": {"median_speed_km_per_s": 1.5, "median_lifetime_ps": 3.3, "percent_of_heat_capacity_that_carries_half_the_heat": 0.34}, "frequency_below_which_heat_is_carried_cm-1": {"50%": 49, "90%": 152}, "percent_of_heat_by_frequency_cm-1": {"0 to 20": 15, "20 to 40": 26, "40 to 60": 17, "60 to 80": 13, "80 to 100": 8, "100 to 120": 5, "120 to 140": 3, "140 to 160": 3, "160 to 180": 4, "over 180": 5}, "percent_of_heat_by_branch": {"1": 17, "2": 14, "3": 15, "4": 4, "5": 8, "6": 4, "7 to 60": 39}, "modes_that_carry_the_most_heat": [{"branch": 3, "at": "q = (0, 1/15, 0)", "equivalent_wavevectors": 2, "frequency_cm-1": 25, "speed_km_per_s": 4.5, "lifetime_ps": 21, "percent_of_heat": 4.9}, {"branch": 3, "at": "q = (1/7, 0, 0)", "equivalent_wavevectors": 2, "frequency_cm-1": 18, "speed_km_per_s": 3.4, "lifetime_ps": 25, "percent_of_heat": 3.2}, {"branch": 1, "at": "q = (1/7, 1/15, 0)", "equivalent_wavevectors": 4, "frequency_cm-1": 17, "speed_km_per_s": 2.1, "lifetime_ps": 30, "percent_of_heat": 2.8}, {"branch": 3, "at": "q = (1/7, 1/15, 0)", "equivalent_wavevectors": 4, "frequency_cm-1": 34, "speed_km_per_s": 4.2, "lifetime_ps": 6.5, "percent_of_heat": 2.5}, {"branch": 1, "at": "q = (0, 1/15, 0)", "equivalent_wavevectors": 2, "frequency_cm-1": 13, "speed_km_per_s": 2.4, "lifetime_ps": 27, "percent_of_heat": 1.8}, {"branch": 5, "at": "q = (1/7, 1/15, 1/3)", "equivalent_wavevectors": 8, "frequency_cm-1": 44, "speed_km_per_s": 3.5, "lifetime_ps": 3.4, "percent_of_heat": 1.8}, {"branch": 5, "at": "q = (0, 1/15, 1/3)", "equivalent_wavevectors": 4, "frequency_cm-1": 39, "speed_km_per_s": 3.4, "lifetime_ps": 5.6, "percent_of_heat": 1.8}, {"branch": 1, "at": "q = (1/7, 1/15, 1/3)", "equivalent_wavevectors": 8, "frequency_cm-1": 22, "speed_km_per_s": 2.1, "lifetime_ps": 7.0, "percent_of_heat": 1.4}], "heat_capacity_weighted_anharmonic_linewidth_percent_of_frequency": 5.0, "cubic_forces_at_classical_thermal_displacements_percent_of_harmonic": 27, "four_phonon_percent_of_heat_carrying_phonons_scattering": 16, "tunnelling_percent_of_conductivity": 28}, "ground_state": {"method": "r²SCAN+rVV10", "program": "dft", "energy_above_hull_meV_per_atom": 0, "magnetic_order": "none"}, "notes_on_the_results": {"notes": ["The conductivity would be 15% higher without four-phonon scattering, and 1% lower in the relaxation-time approximation.", "Our own correction for the longest sound waves, which phono3py's mesh samples poorly, gives 8% of the conductivity.", "The grains' walls are taken to scatter every phonon. The conductivity in grains includes 0.26 W/(m K) of tunnelling, which was calculated again with the walls' scattering added to the modes' widths. The values by axis within one grain include tunnelling.", "Tunnelling isn't calculated again for the mean values without four-phonon scattering and with one isotope of each element, but is held at 0.26 W/(m K).", "By the fitted force constants, the lowest optical mode at Γ is 41 cm⁻¹, with 48% of its kinetic energy on Se (31% on Se1 and 11% on Se2) and 44% on Sr; and the lowest mode of the waves that double the cell, at q = (0, 0, 1/2), is 25 cm⁻¹, moving the atoms mostly along a, with 56% of its kinetic energy on Se (20% on Se2 and 19% on Se1), 23% on Sr and 20% on Zr. Under 40 cm⁻¹ the fit can be off by tens of cm⁻¹, and can hide a weak instability. A mode can be low because its atoms are heavy, so these shares needn't show which atom is held most loosely.", "At 600 K its phonons are strongly damped. Heat then also shifts their frequencies, which is left out, and can change the value by a third or more.", "A separate calculation of its harmonic spectrum, by frozen waves, found no imaginary mode at its own wavevectors.", "The remaining notes are on the crystal's structure and ground state.", "In r²SCAN+rVV10, a gap as narrow as this crystal's is often half the real one, or less."]}, "run_times": {"this_property": ["Drawing of randomly displaced supercells: 2 s on 4 vCPUs (AMD EPYC).", "r²SCAN+rVV10 single point, 74 runs: from 31 s (60 atoms, 12 k-points) to 4.0 min (100 atoms, 3×3×3 k-mesh) on 16 vCPUs (AMD EPYC), summing to 98 min.", "r²SCAN DFPT permittivity and Born charges with their ground state (20 atoms, 84 k-points, further k-points of its own for the field's response): 17 min on 4 vCPUs (Intel Xeon Platinum 8488C).", "phono3py and FourPhonon, phonon Boltzmann transport with three-phonon scattering and randomly sampled four-phonon processes, after a fit of force constants to given forces (20 atoms, 315 three-phonon q-points): 3.5 min on 16 vCPUs (Intel Xeon).", "Together these used 28 vCPU-hours."]}}